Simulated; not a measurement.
{"formula": "Zn3Fe2Al4O12", "space_group": "C2/m", "property": "orbital make-up of the electronic states", "method": {"name": "r²SCAN+U (U = 2.5 eV on Fe), with Löwdin's projections of the states", "program": "our DFT code", "known_error": "In our tests on eleven compounds of Cr to Ni, VASP's U, which acts on other orbitals than our DFT code's, gave the d states 1 to 9 points more of the valence edge, in one made the lowest empty state another band's, and moved the d states' centre up by up to 0.4 eV and the anion's p down by up to 0.6 in the five where those were compared, while another choice of orbitals often changes a share by 10 to 60% of itself."}, "notes": ["Our DFT code projects the states on free atoms' orbitals, made orthogonal by Löwdin's method, and our own script averages over energy, so counts and shares are approximate.", "A shell's centre is the mean energy of the middle 80% of its filled states, over all its element's atoms, and its marks are the means around their 10% and 90% points. Its count includes its share of the bonds, so a formally empty shell has one too.", "What a shell has below the lowest energy that is counted, as in the 2s bands of N, O and F, is left out, so its count can be short.", "In our tests against measurement (in arXiv:1505.05245 and arXiv:2007.11150), r²SCAN put the d states of Zn and Cd 1.6 to 3.2 eV too high.", "Energies are from the valence-band top, and states are counted down to −12 eV, or −17 for Zn 3d. A shell may have gaps between its marks, so its centre is a mean and needn't be a level. Weight in a distant band can pull a mark far out, and the centre too.", "The U lowers the filled states of the shell that it acts on and raises the empty ones, so these figures depend on its size.", "The shares of the highest filled and the lowest empty state are means over any states that are degenerate with them. Those within 0.3 eV can differ, since a flatter band nearby can outweigh that state.", "The rest of the states lies in shells that aren't named, such as most elements' outer s, or in no orbital, as between the atoms. Most metals' empty p shells aren't projected on, so their neighbours' counts and shares take in part of that weight.", "The remaining notes are on the crystal's structure and ground state.", "In our tests on oxides, the gap in r²SCAN with a U missed measured ones by 0.5 eV on average, and was about as often too wide as too narrow.", "r²SCAN+U can choose the wrong magnetic order, or give one to a crystal that really has none."], "values": {"filled_shells": {"Zn 3d": {"electrons_per_atom": 9.9, "centre_eV": -4.52, "lower_mark_eV": -5.8, "upper_mark_eV": -2.2}, "Fe 3d": {"electrons_per_atom": 5.6, "centre_eV": -5.8, "lower_mark_eV": -7.2, "upper_mark_eV": -1.9}, "Al 3p": {"electrons_per_atom": 0.6, "centre_eV": -4.37, "lower_mark_eV": -6.4, "upper_mark_eV": -2.3}, "O 2p": {"electrons_per_atom": 5.2, "centre_eV": -3.25, "lower_mark_eV": -6.2, "upper_mark_eV": -1.1}}, "shares_within_0.3_eV_of_the_valence_band_top_percent": {"O 2p": 76, "Fe 3d": 17, "Zn 3d": 4, "Al 3p": 1, "the rest": 3}, "shares_within_0.3_eV_of_the_conduction_band_bottom_percent": {"Fe 3d": 92, "O 2p": 6, "the rest": 2}, "shares_of_the_highest_filled_state_percent": {"O 2p": 78, "Fe 3d": 16, "Zn 3d": 4, "the rest": 2}, "shares_of_the_lowest_empty_state_percent": {"Fe 3d": 91, "O 2p": 7, "the rest": 2}}, "structure": {"cell": {"a": 19.255, "b": 5.76, "c": 8.216, "beta": 114.58}, "sites": [["Zn", "4i", 0.0836, 0, 0.7118], ["Zn", "4i", 0.2488, 0, 0.6243], ["Zn", "4i", 0.4162, 0, 0.0407], ["Fe", "2a", 0, 0, 0], ["Fe", "2d", 0, 0.5, 0.5], ["Fe", "4i", 0.332, 0, 0.3339], ["Al", "4e", 0.25, 0.25, 0], ["Al", "4i", 0.1668, 0, 0.1647], ["Al", "8j", 0.0849, 0.2492, 0.3316], ["O", "4i", 0.0119, 0, 0.2554], ["O", "4i", 0.1586, 0, 0.3911], ["O", "4i", 0.1761, 0, 0.9394], ["O", "4i", 0.3223, 0, 0.0795], ["O", "4i", 0.3436, 0, 0.5896], ["O", "4i", 0.4887, 0, 0.736], ["O", "8j", 0.0843, 0.2637, 0.5631], ["O", "8j", 0.0875, 0.2257, 0.1024], ["O", "8j", 0.2458, 0.2279, 0.2278]], "relaxed_in": "r²SCAN+U (U = 2.5 eV on Fe)", "starting_structure": "a guess, made by putting other elements into another crystal's structure, and relaxing or resizing it with learned potentials"}, "ground_state": {"method": "r²SCAN+U", "program": "our DFT code", "energy_above_hull_meV_per_atom": 11, "magnetic_order": "antiferromagnetic"}, "run_times": {"this_property": ["Our DFT code, r²SCAN+U single point with density of states (84 atoms, 5×5×5 k-mesh, 10×10×10 k-mesh for the density of states, spin-polarised): 57 min on 32 vCPUs (AMD EPYC)."]}}